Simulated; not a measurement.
{"formula": "NiIr7", "space_group": "Fm-3m", "property": "relaxed structure and formation energy", "method": {"name": "r²SCAN", "program": "our DFT code", "known_error": "On magnetic metals in our tests, it missed measured formation enthalpies by 0.08 eV per atom and volumes by 2% on average. Its competing phases and elements may have used one too. Put on one zero, their energies agreed within 0.13 meV per atom in nine of ten, but about one magnetic run in fifty ended in another state."}, "notes": ["A learned potential took the relaxation's first steps, and DFT finished it. No distortion of lower symmetry was looked for, except any that an order of spins or orbitals brings, so the crystal may be unstable against one.", "The values with spin–orbit coupling rest on a further run, with no atom moved and the spins started along c. All the others leave it out. In our tests on six compounds, our DFT code and VASP differed by 0.01 eV per atom on average in the coupling's effect on the formation energy.", "The hull is built from a list of measured and predicted phases of these elements, in the same method. Most of those were relaxed by a learned potential and then loosely by DFT, which in a few left the potential's cell as it was.", "In our tests the cohesive energies of 22 transition metals missed by 0.4 eV per atom on average, and a compound carries its elements' errors in proportion.", "The states at the Fermi level are averaged over about 0.1 eV.", "A label such as Ir1 counts that element's sites, in the structure's order.", "The formation energy is relative to ferromagnetic fcc Ni and fcc Ir.", "Our list of phases has no other structure of this formula, so none was compared.", "r²SCAN can give a metal moments that are too large, or that the real one lacks, and can choose the wrong order."], "values": {"formation_energy_eV_per_atom": 0.014, "energy_above_hull_meV_per_atom": 19, "cohesive_energy_eV_per_atom": 6.8, "band_gap_eV": 0.0, "states_at_fermi_level_per_eV_per_atom": 0.74, "unenhanced_sommerfeld_coefficient_mJ_per_K2_per_mol_of_atoms": 1.74, "density_g_per_cm3": 20.95, "volume_Å3_per_atom": 13.91, "magnetic_order": "ferromagnetic", "kind_of_order_is_decided_in_this_method": true, "net_moment_μB_per_formula_unit": 2.58, "formation_energy_with_spin_orbit_eV_per_atom": 0.001, "band_gap_with_spin_orbit_eV": 0.0, "states_at_fermi_level_with_spin_orbit_per_eV_per_atom": 0.78, "dimensions_of_bonding": 3, "is_polar": false, "nearest_neighbours_Å": {"Ir–Ir": 2.7, "Ni–Ir": 2.7}, "neighbours": {"Ni": "12 Ir at 2.70 Å [cuboctahedron]", "Ir1": "12 Ir at 2.70 Å [cuboctahedron]", "Ir2": "10 Ir at 2.70 Å and 2 Ni at 2.70 Å [cuboctahedron]"}, "lowest_mixture_of_other_formulas": [{"formula": "Ir", "share_of_atoms": 0.75}, {"formula": "NiIr", "space_group": "I4_1/amd", "share_of_atoms": 0.25, "formation_energy_eV_per_atom": -0.021, "structure_is_from": "Alexandria"}], "energy_above_that_mixture_meV_per_atom": 19}, "structure": {"cell": {"a": 7.636}, "sites": [["Ni", "4a", 0, 0, 0], ["Ir", "4b", 0.5, 0.5, 0.5], ["Ir", "24d", 0, 0.25, 0.25]], "relaxed_in": "r²SCAN", "before_relaxation": {"source": "a calculated one from the Alexandria database", "space_group": "Fm-3m", "cell": {"a": 7.695}, "sites": [["Ni", "4a", 0, 0, 0], ["Ir", "4b", 0.5, 0.5, 0.5], ["Ir", "24d", 0, 0.25, 0.25]]}}, "run_times": {"relaxation_and_ground_state": ["The learned potential PET-OMat, first guess at the structure, which DFT may not use (8 atoms): 11 s on 4 vCPUs (AMD EPYC).", "Our DFT code, r²SCAN single point, 10 runs: from 3 s (8 atoms, 7×7×7 k-mesh, light settings) to 62 s (16 atoms, 500 k-points, spin-polarised) on 4 vCPUs, summing to 3.6 min.", "Our DFT code, r²SCAN relaxation, 2 runs (spin-polarised): 5 s (8 atoms, 7×7×7 k-mesh, 5 steps) and 74 s (16 atoms, 500 k-points, 4 steps) on 4 vCPUs.", "Our DFT code, r²SCAN single point (8 atoms, 7×7×7 k-mesh, spin-polarised, light settings): 28 s on 4 vCPUs (Intel Xeon Platinum 8488C).", "Our DFT code, r²SCAN single point (16 atoms, 500 k-points, spin-polarised): 46 s on one H100 GPU.", "Our DFT code, r²SCAN relaxation (16 atoms, 500 k-points, spin-polarised, 4 steps): 2.1 min on one H100 GPU.", "Our DFT code, r²SCAN single point with band energies (8 atoms, 9×9×9 k-mesh, bands at 72 k-points, spin-polarised): 20 s on 4 vCPUs (Intel Xeon 6975P-C).", "Our DFT code, r²SCAN single point with density of states (8 atoms, 6×6×6 k-mesh, 12×12×12 k-mesh for the density of states, spin-polarised): 13 s on 4 vCPUs (Intel Xeon 6975P-C).", "Our DFT code, r²SCAN+SOC single point with density of states (8 atoms, 6×6×6 k-mesh, 12×12×12 k-mesh for the density of states): 6.1 min on 4 vCPUs (Intel Xeon Platinum 8259CL).", "Together these used 49 vCPU-minutes and 2.8 min of an H100."]}}